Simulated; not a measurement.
{"formula": "SrRhZn3", "space_group": "C2/m", "property": "optical response and colour of a metal", "method": {"name": "r²SCAN", "program": "dft", "known_error": "In our tests on 21 metals, its reflectance near 633 nm missed the measured one by 4 percentage points in the median, but by 19 to 28 in copper, TiN and AuAl₂, and in an earlier test by 38 in VN."}, "notes": ["The spectrum is that of independent particles, without local fields or spin–orbit coupling. The free electrons' damping isn't calculated, but taken as 0.1 eV. The transitions between bands are smeared by 0.1 eV, and their lifetimes, which would smooth peaks and dips, are left out.", "A reflectance is a flat surface's at normal incidence, and the colour is that of its mirror reflection in daylight. They and ε are means over polarisations. The film is free-standing and has that mean ε, and the sunlight is AM1.5G. The sphere is far smaller than the wavelength, and a value for a range is a mean over photon energy.", "The lowest plasmon is taken as the first energy at which ε₁ rises through zero with an ε₂ under 2, or under 5 if that zero is sharp. The strongest peak of energy loss can lie far higher. Over 8 eV ε₁ often grazes zero, so the plasmon can be many eV wide, and another zero could have counted. Its energy hasn't been tested against measurement."], "structure": {"cell": {"a": 10.996, "b": 4.334, "c": 9.187, "beta": 110.47}, "sites": [["Sr", "4i", 0.3512, 0, 0.2229], ["Rh", "4i", 0.0995, 0, 0.3004], ["Zn", "2a", 0, 0, 0], ["Zn", "2c", 0, 0, 0.5], ["Zn", "4i", 0.2968, 0, 0.5664], ["Zn", "4i", 0.403, 0, 0.8616]], "relaxed_in": "r²SCAN", "starting_structure": "a calculated one from the Open Quantum Materials Database"}, "values": {"unscreened_plasma_energy_of_free_electrons_eV": 4.02, "least_unscreened_plasma_energy_over_polarisations_eV": 2.18, "polarisation_of_plasmon_and_onset": "in the direction in which the crystal conducts best", "lowest_plasmon_eV": 11.09, "interband_onset_eV": null, "reflectance_percent": {"450 nm": 53, "550 nm": 57, "633 nm": 61, "650 nm": 61}, "permittivity_at_633_nm": {"ε1": -6.8, "ε2": 12}, "interband_ε2": {"0.5 eV": 85, "0.75 eV": 45, "1 eV": 28, "1.25 eV": 21, "1.5 eV": 16, "2 eV": 12, "3 eV": 6.3, "5 eV": 4.9}, "plasmonic_quality_−ε1/ε2_at_633_nm": 0.56, "colour_CIELAB": {"L*": 80, "a*": 1, "b*": 4, "C*": 4}, "sunlight_absorbed_by_an_opaque_piece_percent": 36, "daylight_through_a_10_nm_film_percent": 37, "width_of_hyperbolic_range_eV": 0.0, "absorption_of_a_small_sphere_in_water_um2_per_um3": {"400 to 700 nm": 28, "700 to 1350 nm": 5.8}, "mean_interband_ε2_from_800_to_2500_nm": 34}, "ground_state": {"method": "r²SCAN", "program": "dft", "energy_above_hull_meV_per_atom": 7, "magnetic_order": "none"}, "notes_on_the_results": {"notes": ["The free electrons' plasma energy is 4.02 eV (5.0 along b, 4.3 nearly perpendicular to the ab plane and 2.2 at 4° from a). The plasmon is given for light polarised in the direction in which the crystal conducts best. That polarisation's ε₁ first rises through zero at 5.97 eV, but with an ε₂ of 3.3 that is too damped to count as a plasmon. With such a loss a zero counts only if its width is under a fifth of its energy, and this one's width is 4.17 eV. The lowest zero that is sharp, or has little loss, is the plasmon at 11.09 eV.", "For light polarised in the direction in which the crystal conducts best, the ε₂ of the transitions between bands is already over 1 at 0.3 eV, the lowest energy that is looked at, so no onset is given. A clear window, in which it stays under 1 just above the plasmon, is looked for only where the plasmon lies under 5 eV.", "At 633 nm, by axis, ε is −12 + 9.6i along b, −7.6 + 14i at 33° from c and −0.89 + 13i at 12° from a. Depending on the polarisation, the reflectance runs from 48 to 72%, a contrast of 24 points.", "The absorption of a small sphere of it in water has no strong, clear peak between 0.5 and 5 eV, but rises to 84 μm² per μm³ by 5 eV. The sphere's plasmon needs ε₁ near −3.5 and a small ε₂.", "From 3.50 eV to 6.52 eV, ε₁ is negative for one polarisation and positive for another. But to count as hyperbolic it has to be larger in size than ε₂ in both, and no such range is 0.05 eV wide. Within that stretch it comes nearest at 4.56 eV, where ε is −1.6 + 5.2i nearly perpendicular to the ab plane and 1.7 + 5.4i at 4° from a."]}, "run_times": {"this_property": ["r²SCAN single point with independent-particle optics (10 atoms, 288 k-points, 144-point k-mesh for the optics, 144 bands, k·p interpolation between the k-points): 2.6 min on 4 vCPUs (Intel Xeon)."]}}